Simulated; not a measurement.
{"formula": "InSbSe", "space_group": "Cm", "property": "point defect", "of": {"defect": "interstitial H"}, "method": {"name": "DD-RSH-CAM supercell at one k-point, with the atoms held where r²SCAN+rVV10 left them after a search in PBEsol, and corrected for its size", "program": "VASP 6.6.1, with our DFT code for the band gap and the permittivities, and pydefect 0.10.1 for the correction", "known_error": "Hydrogen's levels were 0.13 eV from measured ones on average in eight semiconductors."}, "notes": ["Charges from +1 to −1 were calculated, in a supercell of 48 atoms whose images lie 10.6 Å apart. There, at one mean-value k-point, away from Γ, VASP relaxed 16 defect structures with PBEsol, and then, with r²SCAN+rVV10, the best at each charge that the defect held. A relaxation stops, often at its first step in the second functional, once it is predicted to gain under 4 meV more in the first or 8 meV in the second, and that gain is counted. One that runs out of steps may have up to 50 meV left. The size correction (after Kumagai and Oba) uses a static permittivity of 8.2 to 11.4 by axis.", "Only its likeliest places were calculated, so a lower one may have been missed. Only the nearest neighbours are listed, so longer bonds may be left out.", "The remaining notes are on the crystal's structure and ground state.", "The gap in r²SCAN+rVV10 is typically 20 to 30% too narrow, by our tests."], "structure": {"cell": {"a": 15.952, "b": 4.063, "c": 6.801, "beta": 114.14}, "sites": [["In", "2a", 0, 0, 0], ["In", "2a", 0.4903, 0, 0.4518], ["Sb", "2a", 0.1882, 0, 0.2714], ["Sb", "2a", 0.6816, 0, 0.5589], ["Se", "2a", 0.4206, 0, 0.7426], ["Se", "2a", 0.8943, 0, 0.2162]], "relaxed_in": "r²SCAN+rVV10", "starting_structure": "a calculated one from the Alexandria database"}, "values": {"host_band_gap_eV": 1.77, "stable_charges": [1, -1], "transition_levels": [{"charges": "+1/-1", "above_valence_band_eV": 1.32, "below_conduction_band_eV": 0.45}]}, "ground_state": {"method": "r²SCAN+rVV10", "program": "our DFT code", "energy_above_hull_meV_per_atom": 29, "magnetic_order": "none"}, "notes_on_the_results": {"notes": ["VASP then ran DD-RSH-CAM on three of the defect's structures and on the perfect cell, with the atoms held. Those are the states that were stable in r²SCAN or might become so, and the hybrid hasn't tested any other charge. The valence-band top is the perfect cell's highest level, moved by r²SCAN's step from its k-point to the true top, and the gap of 1.8 eV is DD-RSH-CAM's by our DFT code. These values leave out spin–orbit coupling, which narrows the ground state's gap by 0.05 eV. DD-RSH-CAM's share of exact exchange falls from 100% at short range to 13% at long range, which is the inverse of the crystal's electronic permittivity, and is half way between at 0.4 Å.", "As the Fermi level rises through the gap, the defect's charge goes from +1 to −1. (+1/−1) lies 1.32 eV above the valence-band top and 0.45 eV below the conduction-band bottom. It takes more than one electron at once (negative U), and there the charge 0 lies 0.40 eV higher by a hydrogen-like estimate.", "Counting from the valence-band top, the study from r²SCAN+rVV10's energies, in HSE06's gap of 1.5 eV, has (+1/−1) at 0.96 eV. That puts (+1/−1) 0.55 eV below HSE06's conduction-band bottom.", "At a charge of +1, it has 1 Sb at 1.72 Å. At a charge of −1, it has 2 In at 2.00 to 2.42 Å."]}, "run_times": {"this_property": ["Our DFT code, r²SCAN DFPT permittivity and Born charges with their ground state (6 atoms, 80 k-points, 675-point k-mesh for the density and further k-points of its own for the field's response): 1.9 min on 16 vCPUs (AMD EPYC).", "Our DFT code, RPA@r²SCAN dielectric matrix at one q-point with its ground state (6 atoms, 4 k-points, 839 empty bands, 150 eV screening cutoff): 17 s on 16 vCPUs (AMD EPYC).", "Our DFT code, DD-RSH-CAM single point (6 atoms, 80 k-points): 2.1 min on 16 vCPUs (AMD EPYC).", "Our DFT code, DD-RSH-CAM's screened stand-in single point with band energies (6 atoms, 80 k-points, bands at 6 k-points): 4.1 min on 16 vCPUs (AMD EPYC).", "Our DFT code, r²SCAN single point, 2 runs (6 atoms): 10 s (48 k-points) and 21 s (192 k-points) on 4 vCPUs (AMD EPYC).", "Our DFT code, r²SCAN single point with band energies, 3 runs (6 atoms, 48 k-points): from 8 s (bands at 17 k-points) to 13 s (bands at 91 k-points) on 4 vCPUs (AMD EPYC), summing to 30 s.", "Our DFT code, HSE06 single point with band energies (6 atoms, 80 k-points, bands at 6 k-points): 2.9 min on 16 vCPUs (AMD EPYC).", "Our DFT code, r²SCAN single point with band energies (6 atoms, 135 k-points, bands at 4 k-points): 12 s on 4 vCPUs (AMD EPYC).", "Our DFT code, r²SCAN DFPT Γ-point phonons, permittivity and Born charges with their ground state (6 atoms, 80 k-points, 280-point k-mesh for the density and further k-points of its own for the field's response): 49 s on 16 vCPUs (AMD EPYC).", "pydefect, finite-size charge corrections, 18 runs: 2 to 3 s each on 4 vCPUs, summing to 40 s.", "Its runs, timed or not, include those on the perfect crystal, and the semilocal search for the defect's structures."]}}